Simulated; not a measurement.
{"material": "amorphous SiO₂/largely crystalline HfO₂ with an oxide layer of 50% Be and 50% Tm", "family": "dipole layers between amorphous silica and largely crystalline hafnia", "design": {"dopant": "Be", "codopant": "Tm", "share": 50}, "added_cations_1e14_per_cm2": {"Be": 3.63, "Tm": 3.63}, "method": "Learned potentials made this structure. NEP89 quenched the two films, and PET-MAD relaxed them, and then, with every mass set to 25 u, melted the middle of the stack at 5000 K, held it at 3200 K for 4.5 ps, cooled it to 1400 K in 9 ps and then to 100 K, and relaxed it. r²SCAN in our DFT code at 500 eV (PAW, Γ point, dipole correction) then relaxed it for up to 12 steps, towards 0.12 eV/Å. Atoms tagged 0 stayed where the potentials put them, and those tagged 2 moved as one body. The undoped stacks' and crystalline oxides' values were calculated beforehand in our DFT code, with the same PAW files. A threshold shift is the vacuum step of a blank, which is the same stack with a layer of HfO₂, less this stack's. The learned potential is poor for open 4f shells, so it melted Lu in place of Tm, and only the DFT relaxation tells the two apart. There Tm is trivalent, with its 4f electrons held in the core, so their levels are left out of the gap.", "check_against_measurements": "This method missed its check: for six elements, differences between mean shifts were 0.32 V off, where 0.25 was allowed and predicting no change gives 0.44. That supports a large change's direction, and not its size. The other quantities are unchecked. No measured shift was compared for Be. No measured shift was compared for Tm.", "limits": "There is no silicon channel, gate metal or fixed charge, and the layer was put at the interface by hand. The potentials have no explicit long-range electrostatics. PET-MAD's energies favour large dipoles more than r²SCAN's do, so it probably exaggerates differences between layers. The slab's free faces can set its gap. The melt's height is fixed by an assumed volume for each oxide, which the added thickness mostly repeats.", "note": "This is one small glass. Its step scatters from glass to glass by 0.6 to 1.2 V, depending on the layer, so only the mean of many is a prediction. A state's shares are as our DFT code divides it among the atoms, and another division would give other shares.", "caution": "Some of these results are doubtful; see the notes after them.", "zero_of_the_shifts": "The blank only adds HfO₂ to HfO₂, which should shift nothing, yet its vacuum step lies 0.26 ± 0.05 V from that of the stack with no layer, for an unknown cause. So the zero of these shifts is unsure by about that much, and those from the blank were mostly more negative than the measured ones. This layer's mean shift is negative from the blank and positive from the stack with no layer, so the calculation doesn't show which way it moves a threshold.", "threshold_shift_of_all_cells_V": {"mean": -0.06, "standard_error": 0.083, "cells": 127, "mean_from_the_stack_with_no_layer": 0.203}, "r2SCAN": {"vacuum_step_hafnia_less_silica_eV": -2.407, "slab_gap_eV": 3.818, "highest_filled_state_shares": {"O": 0.93, "Si": 0.04, "Hf": 0.01, "Be": 0.02, "Tm": 0.0}, "lowest_empty_state_shares": {"O": 0.4, "Si": 0.0, "Hf": 0.6, "Be": 0.0, "Tm": 0.0}, "threshold_shift_V": 1.64, "largest_force_left_eV_per_angstrom": 0.076, "dopants": {"Be": {"effective_coordination_number": 3.03, "oxygen_bond_angstrom": 1.571, "share_of_its_oxygens_on_Si": 0.58, "share_of_its_oxygens_on_Hf": 0.42}, "Tm": {"effective_coordination_number": 5.38, "oxygen_bond_angstrom": 2.234, "share_of_its_oxygens_on_Si": 0.45, "share_of_its_oxygens_on_Hf": 0.64}}, "Si_O_Si_bridges": 42, "oxygens_on_one_Si": 12, "O_O_bonds": 0}, "structure_from_the_learned_potentials": {"cell_angstrom": [10.5, 10.5, 28.0], "elements": "O Si Si O O Si Si O O Si O O O O O O Si Si O O O O O Si O O O O O Si O O Si Si Si O O O O O Si O Si O O Si O Si O O O O O O Si Si Si O Si O Si O O O O O Si Si Si O O O O O Hf O O O O O Hf O Hf O Hf O O O O Hf O O O O O Hf O Hf Hf O Hf O O Hf Hf O O O O Hf O O Hf O O Hf Hf O Hf Hf O Hf Hf O O O Hf O O O O Hf O Hf O O Hf Hf O O O O O O O O O O Be O O O Tm Tm Be Be O O O Be Tm Tm", "tags": "100010010110110111110011000011111010011100101100100110011100101100100111222212212121221211222221122221211212112212211212111111212112211222111111111111111111111111", "positions_angstrom": [[1.208, 3.152, 10.61], [0.858, 0.258, 6.397], [0.683, 7.931, 6.049], [0.767, 7.976, 7.679], [6.499, 1.681, 15.468], [5.648, 7.048, 6.303], [1.409, 3.101, 6.462], [5.463, 5.642, 12.514], [6.904, 7.275, 5.251], [3.6, 0.765, 11.516], [9.975, 9.388, 12.526], [8.52, 2.298, 7.924], [5.185, 0.378, 11.354], [8.801, 1.67, 14.58], [2.857, 6.079, 7.768], [2.71, 9.966, 11.886], [1.686, 5.786, 11.754], [7.599, 2.812, 14.878], [9.066, 7.558, 11.106], [2.085, 8.688, 9.781], [10.346, 3.455, 6.204], [1.143, 9.414, 5.515], [3.376, 1.718, 12.87], [9.274, 9.22, 11.111], [4.306, 6.373, 5.647], [8.108, 4.556, 6.703], [7.948, 8.412, 7.336], [8.141, 2.042, 5.451], [7.824, 9.978, 11.216], [7.913, 2.791, 9.355], [7.925, 5.187, 11.561], [2.028, 5.873, 10.168], [5.151, 6.655, 11.253], [8.178, 8.204, 5.715], [6.553, 0.163, 10.481], [1.36, 10.481, 7.92], [1.685, 6.778, 5.521], [3.068, 1.466, 10.139], [6.202, 9.648, 9.263], [0.636, 6.523, 14.635], [8.206, 0.493, 6.005], [6.148, 6.028, 7.452], [10.316, 3.586, 11.346], [6.993, 0.261, 7.1], [2.806, 5.076, 12.626], [2.569, 8.458, 11.318], [1.627, 2.932, 8.049], [8.802, 3.104, 6.528], [10.088, 9.529, 9.707], [5.395, 8.51, 7.033], [6.852, 3.969, 8.954], [9.172, 3.304, 10.224], [4.637, 6.038, 9.846], [9.749, 0.4, 6.519], [2.838, 5.842, 6.174], [2.322, 2.795, 9.521], [7.949, 6.452, 10.609], [6.568, 7.304, 10.824], [6.639, 9.308, 7.768], [1.596, 1.596, 5.829], [2.714, 1.342, 14.377], [2.412, 4.269, 5.889], [4.036, 7.802, 11.568], [7.049, 1.623, 10.028], [9.667, 7.594, 5.525], [8.064, 9.692, 5.01], [3.274, 5.478, 9.227], [0.899, 9.18, 8.77], [7.376, 5.182, 8.02], [8.256, 6.11, 9.034], [1.282, 2.181, 14.615], [3.504, 3.88, 9.333], [4.593, 6.688, 21.179], [4.263, 8.438, 22.99], [3.114, 10.188, 22.564], [7.072, 4.938, 22.943], [0.834, 4.935, 19.34], [9.516, 8.441, 22.987], [7.114, 10.192, 20.984], [8.495, 1.585, 18.994], [0.451, 1.438, 21.457], [0.871, 3.544, 16.951], [5.707, 4.937, 21.465], [5.956, 8.553, 19.256], [3.117, 3.188, 22.561], [1.82, 4.944, 22.94], [1.525, 7.432, 12.104], [7.12, 6.682, 20.982], [6.083, 3.266, 17.354], [7.475, 10.334, 18.862], [4.59, 3.188, 21.171], [4.589, 10.191, 21.179], [9.842, 6.692, 21.174], [1.818, 1.438, 22.93], [9.515, 4.944, 22.99], [4.816, 8.7, 17.44], [5.24, 5.314, 15.535], [8.37, 6.688, 22.567], [5.705, 1.44, 21.468], [9.513, 1.434, 22.985], [8.369, 3.189, 22.572], [9.102, 8.588, 15.213], [1.865, 3.192, 20.977], [4.969, 1.589, 17.012], [6.814, 6.676, 15.507], [7.121, 3.189, 20.986], [5.726, 6.744, 17.521], [9.841, 3.192, 21.182], [1.167, 1.382, 19.169], [1.973, 10.013, 18.741], [9.835, 10.188, 21.169], [7.074, 8.438, 22.936], [1.795, 3.212, 18.718], [1.865, 10.185, 20.977], [1.869, 6.688, 20.977], [7.304, 3.107, 18.966], [1.804, 6.797, 18.936], [4.26, 1.443, 22.99], [4.802, 4.834, 17.529], [3.117, 6.687, 22.565], [5.919, 1.442, 19.288], [2.127, 6.355, 15.785], [7.293, 6.736, 18.87], [5.814, 4.956, 19.338], [3.2, 8.074, 16.053], [8.314, 6.698, 16.938], [0.456, 4.942, 21.463], [0.607, 6.707, 17.247], [1.822, 8.44, 22.934], [7.807, 6.349, 13.867], [6.125, 10.347, 17.263], [8.368, 10.188, 22.566], [7.071, 1.442, 22.945], [9.732, 8.484, 17.11], [8.727, 10.225, 17.192], [4.262, 4.934, 22.984], [0.455, 8.442, 21.459], [5.703, 8.44, 21.465], [3.809, 2.066, 15.372], [2.536, 10.318, 14.726], [8.388, 4.88, 18.825], [0.653, 8.48, 19.324], [8.49, 8.38, 18.865], [6.125, 8.509, 15.581], [6.807, 3.692, 13.728], [2.679, 4.504, 15.276], [3.214, 8.298, 18.809], [2.994, 5.7, 17.747], [1.655, 3.383, 15.601], [3.637, 3.048, 18.012], [1.092, 9.499, 16.96], [10.068, 2.716, 12.627], [7.662, 10.277, 15.41], [9.64, 4.907, 17.109], [10.203, 2.073, 13.941], [7.13, 5.13, 12.886], [3.598, 0.018, 17.558], [0.169, 5.155, 11.835], [8.296, 3.871, 15.917], [2.306, 9.416, 15.895], [9.723, 7.43, 13.392], [4.366, 4.225, 13.788]]}, "structure_after_r2SCAN": {"cell_angstrom": [10.5, 10.5, 28.0], "elements": "O Si Si O O Si Si O O Si O O O O O O Si Si O O O O O Si O O O O O Si O O Si Si Si O O O O O Si O Si O O Si O Si O O O O O O Si Si Si O Si O Si O O O O O Si Si Si O O O O O Hf O O O O O Hf O Hf O Hf O O O O Hf O O O O O Hf O Hf Hf O Hf O O Hf Hf O O O O Hf O O Hf O O Hf Hf O Hf Hf O Hf Hf O O O Hf O O O O Hf O Hf O O Hf Hf O O O O O O O O O O Be O O O Tm Tm Be Be O O O Be Tm Tm", "tags": "100010010110110111110011000011111010011100101100100110011100101100100111222212212121221211222221122221211212112212211212111111212112211222111111111111111111111111", "positions_angstrom": [[1.265, 3.202, 10.604], [0.858, 0.258, 6.397], [0.683, 7.931, 6.049], [0.767, 7.976, 7.679], [6.479, 1.907, 15.346], [5.648, 7.048, 6.303], [1.409, 3.101, 6.462], [5.495, 5.771, 12.433], [6.904, 7.275, 5.251], [3.635, 0.835, 11.446], [10.083, 9.44, 12.417], [8.52, 2.298, 7.924], [5.226, 0.45, 11.349], [8.778, 1.853, 14.455], [2.857, 6.079, 7.768], [2.757, 10.042, 11.854], [1.704, 5.847, 11.708], [7.595, 2.998, 14.772], [9.092, 7.61, 11.055], [2.049, 8.704, 9.813], [10.346, 3.455, 6.204], [1.143, 9.414, 5.515], [3.378, 1.875, 12.72], [9.302, 9.273, 11.052], [4.306, 6.373, 5.647], [8.108, 4.556, 6.703], [7.948, 8.412, 7.336], [8.141, 2.042, 5.451], [7.836, 9.992, 11.239], [7.948, 2.826, 9.345], [7.946, 5.258, 11.501], [2.046, 5.962, 10.139], [5.184, 6.756, 11.167], [8.178, 8.204, 5.715], [6.591, 0.201, 10.475], [1.36, 10.481, 7.92], [1.685, 6.778, 5.521], [3.109, 1.48, 10.049], [6.222, 9.692, 9.263], [0.338, 6.253, 14.687], [8.206, 0.493, 6.005], [6.148, 6.028, 7.452], [10.35, 3.671, 11.263], [6.993, 0.261, 7.1], [2.817, 5.119, 12.56], [2.593, 8.526, 11.325], [1.627, 2.932, 8.049], [8.802, 3.104, 6.528], [10.056, 9.575, 9.633], [5.395, 8.51, 7.033], [6.852, 3.969, 8.954], [9.233, 3.415, 10.119], [4.654, 6.098, 9.797], [9.749, 0.4, 6.519], [2.838, 5.842, 6.174], [2.349, 2.821, 9.492], [7.979, 6.512, 10.54], [6.602, 7.381, 10.712], [6.639, 9.308, 7.768], [1.596, 1.596, 5.829], [2.699, 1.571, 14.217], [2.412, 4.269, 5.889], [4.074, 7.889, 11.522], [7.137, 1.655, 10.073], [9.667, 7.594, 5.525], [8.064, 9.692, 5.01], [3.287, 5.516, 9.215], [0.899, 9.18, 8.77], [7.376, 5.182, 8.02], [8.286, 6.128, 8.986], [1.278, 2.422, 14.473], [3.518, 3.923, 9.342], [4.512, 7.063, 20.9], [4.182, 8.812, 22.711], [3.033, 10.563, 22.286], [6.991, 5.313, 22.665], [0.746, 5.31, 19.078], [9.435, 8.816, 22.709], [7.034, 10.566, 20.706], [8.405, 1.923, 18.752], [0.37, 1.813, 21.179], [0.821, 3.904, 16.705], [5.626, 5.312, 21.187], [5.85, 8.89, 19.006], [3.036, 3.562, 22.283], [1.739, 5.318, 22.662], [1.589, 7.475, 12.174], [7.039, 7.057, 20.704], [5.992, 3.619, 17.105], [7.403, 10.664, 18.601], [4.51, 3.563, 20.892], [4.508, 10.565, 20.901], [9.761, 7.066, 20.896], [1.737, 1.813, 22.652], [9.434, 5.318, 22.712], [4.712, 9.013, 17.209], [5.198, 5.597, 15.312], [8.29, 7.063, 22.289], [5.624, 1.815, 21.19], [9.432, 1.809, 22.707], [8.288, 3.564, 22.294], [9.1, 8.822, 15.014], [1.784, 3.567, 20.699], [4.946, 1.876, 16.873], [6.682, 7.003, 15.267], [7.04, 3.563, 20.707], [5.607, 7.083, 17.259], [9.76, 3.567, 20.903], [1.068, 1.756, 18.91], [1.885, 10.399, 18.473], [9.754, 10.563, 20.89], [6.993, 8.812, 22.657], [1.712, 3.586, 18.474], [1.784, 10.56, 20.698], [1.788, 7.062, 20.699], [7.285, 3.494, 18.665], [1.714, 7.176, 18.673], [4.179, 1.817, 22.711], [4.697, 5.143, 17.267], [3.036, 7.062, 22.287], [5.835, 1.796, 18.992], [2.042, 6.525, 15.578], [7.201, 7.055, 18.596], [5.74, 5.322, 19.066], [3.021, 8.299, 15.806], [8.182, 7.044, 16.693], [0.375, 5.317, 21.184], [0.535, 7.118, 17.021], [1.741, 8.815, 22.656], [7.779, 6.524, 13.737], [6.051, 10.597, 17.029], [8.288, 10.562, 22.288], [6.99, 1.817, 22.666], [9.662, 8.828, 16.932], [8.642, 10.545, 16.942], [4.181, 5.309, 22.706], [0.374, 8.816, 21.181], [5.622, 8.814, 21.187], [3.808, 2.305, 15.179], [2.489, 10.551, 14.532], [8.338, 5.247, 18.544], [0.556, 8.864, 19.058], [8.393, 8.713, 18.647], [6.0, 8.824, 15.274], [6.808, 3.862, 13.627], [2.756, 4.71, 15.177], [3.117, 8.651, 18.551], [2.875, 6.01, 17.506], [1.638, 3.654, 15.406], [3.555, 3.374, 17.817], [1.004, 9.868, 16.717], [10.038, 2.801, 12.523], [7.59, 10.493, 15.141], [9.614, 5.308, 16.733], [10.194, 2.233, 13.854], [7.117, 5.272, 12.797], [3.533, 0.356, 17.355], [0.188, 5.236, 11.773], [8.274, 4.009, 15.848], [2.168, 9.638, 15.653], [9.725, 7.489, 13.312], [4.418, 4.309, 13.67]]}, "notes_on_the_results": {"known_limit": "Where our DFT code holds a lanthanide's 4f shell in the core, it uses pslibrary's PAW files with an added f projector. That projector was set by agreement with VASP, so a repeat in VASP isn't wholly independent. "}, "run_times": ["melt and quench of 2 cells with the learned potential PET-MAD, 64 runs (162 atoms): 2,083 to 5,245 s each on 4 vCPUs (AMD EPYC, Intel Xeon).", "r²SCAN relaxation in our DFT code, 128 runs (162 atoms): 116 to 1,040 s each on 16 vCPUs (AMD EPYC, Intel Xeon).", "HSE06 single point in our DFT code, 4 runs (162 atoms): 441 to 1,067 s each on 16 vCPUs (AMD EPYC, Intel Xeon)."]}